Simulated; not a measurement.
{"formula": "Ca2Rh2Sn", "space_group": "C2/c", "property": "optical response and colour of a metal", "method": {"name": "r²SCAN", "program": "dft", "known_error": "In our tests on 21 metals, its reflectance near 633 nm missed the measured one by 4 percentage points in the median, but by 19 to 28 in copper, TiN and AuAl₂, and in an earlier test by 38 in VN."}, "notes": ["The spectrum is that of independent particles, without local fields or spin–orbit coupling. The free electrons' damping isn't calculated, but taken as 0.1 eV. The transitions between bands are smeared by 0.1 eV, and their lifetimes, which would smooth peaks and dips, are left out.", "A reflectance is a flat surface's at normal incidence, and the colour is that of its mirror reflection in daylight. They and ε are means over polarisations. The film is free-standing and has that mean ε, and the sunlight is AM1.5G. The sphere is far smaller than the wavelength, and a value for a range is a mean over photon energy.", "The lowest plasmon is taken as the first energy at which ε₁ rises through zero with an ε₂ under 2, or under 5 if that zero is sharp. The strongest peak of energy loss can lie far higher. Over 8 eV ε₁ often grazes zero, so the plasmon can be many eV wide, and another zero could have counted. Its energy hasn't been tested against measurement."], "structure": {"cell": {"a": 10.081, "b": 5.732, "c": 7.913, "beta": 104.3}, "sites": [["Ca", "8f", 0.1459, 0.142, 0.1453], ["Rh", "8f", 0.1394, 0.3505, 0.5086], ["Sn", "4e", 0, 0.6166, 0.25]], "relaxed_in": "r²SCAN", "starting_structure": "a calculated one from the Open Quantum Materials Database"}, "values": {"unscreened_plasma_energy_of_free_electrons_eV": 2.54, "least_unscreened_plasma_energy_over_polarisations_eV": 1.9, "polarisation_of_plasmon_and_onset": "in the direction in which the crystal conducts best", "lowest_plasmon_eV": 11.34, "interband_onset_eV": null, "reflectance_percent": {"450 nm": 53, "550 nm": 53, "633 nm": 53, "650 nm": 53}, "permittivity_at_633_nm": {"ε1": 0.33, "ε2": 20}, "interband_ε2": {"0.5 eV": 46, "0.75 eV": 36, "1 eV": 29, "1.25 eV": 24, "1.5 eV": 22, "2 eV": 19, "3 eV": 9.6, "5 eV": 4.3}, "colour_CIELAB": {"L*": 78, "a*": -1, "b*": 1, "C*": 1}, "sunlight_absorbed_by_an_opaque_piece_percent": 46, "daylight_through_a_10_nm_film_percent": 26, "width_of_hyperbolic_range_eV": 0.0, "absorption_of_a_small_sphere_in_water_um2_per_um3": {"400 to 700 nm": 18, "700 to 1350 nm": 5.6}, "mean_interband_ε2_from_800_to_2500_nm": 30}, "ground_state": {"method": "r²SCAN", "program": "dft", "energy_above_hull_meV_per_atom": 3, "magnetic_order": "none"}, "notes_on_the_results": {"notes": ["The free electrons' plasma energy is 2.54 eV (3.4 at 31° from a, 2.0 along b and 1.9 at 45° from c). The plasmon is given for light polarised in the direction in which the crystal conducts best. With the transitions between bands, the lowest plasmon lies at 11.34 eV, where that polarisation's ε₁ rises through zero and ε₂, with the free electrons' part, is 1.2.", "For light polarised in the direction in which the crystal conducts best, the ε₂ of the transitions between bands is already over 1 at 0.3 eV, the lowest energy that is looked at, so no onset is given. A clear window, in which it stays under 1 just above the plasmon, is looked for only where the plasmon lies under 5 eV.", "At 633 nm, by axis, ε is −6.6 + 23i at 20° from c, 2.4 + 22i at 34° from a and 5.3 + 15i along b. Depending on the polarisation, the reflectance runs from 44 to 62%, a contrast of 18 points.", "The absorption of a small sphere of it in water has no strong, clear peak between 0.5 and 5 eV, but rises to 89 μm² per μm³ by 5 eV. The sphere's plasmon needs ε₁ near −3.5 and a small ε₂.", "From 0.3 eV, the lowest energy that is looked at, to 3.63 eV, ε₁ is negative for one polarisation and positive for another, and that is the widest of several such stretches. But to count as hyperbolic it has to be larger in size than ε₂ in both, and no such range is 0.05 eV wide. Within that stretch it comes nearest at 0.30 eV, where ε is −60 + 115i at 25° from a and 31 + 58i at 39° from c."]}, "run_times": {"this_property": ["r²SCAN single point with independent-particle optics (10 atoms, 300 k-points, 103 empty bands, k·p interpolation between the k-points): 22 min on 16 vCPUs (AMD EPYC)."]}}